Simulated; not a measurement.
{"formula": "LaMgNi10", "space_group": "Pmmm", "property": "plasma frequency and Fermi velocity", "method": {"name": "r²SCAN", "program": "The DFT code and BoltzTraP2 26.3.1", "known_error": "In our tests on 28 metals, its plasma frequencies missed the measured ones by 13% in the median and were mostly too high, most of all in the magnets Fe and FeSn, at 1.7 and 2.6 times the measured."}, "notes": ["BoltzTraP2 interpolated the bands from 4036 irreducible k-points. The sums over the Fermi surface are at 300 K, without spin–orbit coupling. The plasma frequency is Drude's, unscreened. All electrons are taken to have one mean free path λ, which isn't calculated. Correlations that make electrons heavier are left out.", "These are the figures of the magnetic order that is given, and can change much with that order.", "The remaining notes are on the crystal's structure and ground state.", "r²SCAN can give a metal moments that are too large, or that the real one lacks, and can choose the wrong order."], "values": {"plasma_frequency_eV": 3.71, "rms_fermi_velocity_1e5_m_per_s": 2.96, "resistivity_times_mean_free_path_1e-16_ohm_m2": 12.5, "lowest_plasma_frequency_eV": 3.39, "highest_plasma_frequency_eV": 3.98, "resistivity_times_mean_free_path_along_best_axis_1e-16_ohm_m2": 10.1, "resistivity_times_mean_free_path_along_worst_axis_1e-16_ohm_m2": 15.6, "spin_polarisation_of_current_percent": 15}, "structure": {"cell": {"a": 3.943, "b": 4.805, "c": 8.383}, "sites": [["La", "1a", 0, 0, 0], ["Mg", "1g", 0, 0.5, 0.5], ["Ni", "1d", 0.5, 0, 0.5], ["Ni", "1f", 0.5, 0.5, 0], ["Ni", "2q", 0, 0, 0.3445], ["Ni", "2r", 0, 0.5, 0.1842], ["Ni", "4v", 0.5, 0.2542, 0.259]], "relaxed_in": "r²SCAN", "starting_structure": "a calculated one from the Alexandria database"}, "ground_state": {"method": "r²SCAN", "program": "dft", "energy_above_hull_meV_per_atom": 58, "magnetic_order": "ferromagnetic"}, "notes_on_the_results": {"notes": ["The plasma frequency is 3.98 eV along a, 3.73 along b and 3.39 along c, with a root mean square of 3.71.", "The resistivity times λ is 10.1 × 10⁻¹⁶ Ω m² along a, 13.0 along b and 15.6 along c, with a harmonic mean of 12.5.", "The mean plasma frequency is 2.82 eV for the majority spin and 2.41 eV for the minority spin, which add in squares. In these sums the two spins have 0.16 and 0.63 states per eV and atom, with root-mean-square velocities of 5.03 and 2.16 × 10⁵ m/s. With one relaxation time, the current's spin polarisation is 15%, in favour of the majority spin."]}, "run_times": {"this_property": ["r²SCAN single point with band energies, 23 runs (12 atoms, 550 k-points, spin-polarised): from 26 s to 82 s (both of those: bands at 367 k-points) on 16 vCPUs, summing to 18 min.", "BoltzTraP2, band interpolation and Boltzmann transport, 4 runs (12 atoms, 22 bands): from 7 s (92 irreducible k-points) to 17 s (1,440 irreducible k-points) on 4 vCPUs (AMD EPYC), summing to 45 s.", "BoltzTraP2, band interpolation and Boltzmann transport (12 atoms, 22 bands, 4,036 irreducible k-points): 65 s on 32 vCPUs (Intel Xeon).", "Together these used 5.5 vCPU-hours."]}}